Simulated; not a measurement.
{"formula": "Rb3Ag2HP4O14", "space_group": "P-1", "property": "magnetic ground state among collinear orders", "method": {"name": "r²SCAN", "program": "dft", "known_error": "On insulators without a U in our tests, it told rightly whether a magnet has a net moment or is an antiferromagnet in 124 of 135, missed measured ordered moments by 0.4 μB on average, and gave an order to 9 of 22 that really have none. Its competing phases and elements may have used any of our builds. Put on one zero, their energies agreed within 0.13 meV per atom in nine of ten, but about one magnetic run in fifty ended in another state."}, "notes": ["The moments are spins alone, and a site's is that within a sphere whose radius is about 0.4 of its atom's shortest bond.", "A label such as O1 counts that element's sites, in the structure's order."], "caution": "Some of these results are doubtful; see the notes after them.", "values": {"magnetic_order": "antiferromagnetic", "kind_of_order_is_decided_in_this_method": true, "net_moment_μB_per_formula_unit": 0.0, "site_moments_μB": {"Ag": [0.46, -0.46], "O1": [0.07, -0.07], "O2": [0.07, -0.07], "O3": [0.07, -0.07], "O4": [0.06, -0.06]}, "list_of_orders": [{"order": "the ground state's order (spins opposed in all of the Ag–Ag pairs at 5.58 Å, all at 5.84 Å, all at 6.59 Å and none at 7.66 Å)", "energy_meV_per_magnetic_atom": -52}, {"order": "spins opposed in all of the Ag–Ag pairs at 5.58 Å, all at 5.84 Å, all at 6.59 Å and all at 7.66 Å", "energy_meV_per_magnetic_atom": -52}, {"order": "spins opposed in all of the Ag–Ag pairs at 5.58 Å, none at 5.84 Å, all at 6.59 Å and none at 7.66 Å", "energy_meV_per_magnetic_atom": -52}, {"order": "spins opposed in all of the Ag–Ag pairs at 5.58 Å, none at 5.84 Å, all at 6.59 Å and all at 7.66 Å", "energy_meV_per_magnetic_atom": -52}, {"order": "parallel spins", "energy_meV_per_magnetic_atom": 0}]}, "structure": {"cell": {"a": 5.581, "b": 5.837, "c": 13.092, "alpha": 90.86, "beta": 100.39, "gamma": 117.05}, "sites": [["Rb", "1a", 0, 0, 0], ["Rb", "2i", 0.2071, 0.8572, 0.5674], ["Ag", "2i", 0.0113, 0.7352, 0.2742], ["H", "1e", 0.5, 0.5, 0], ["P", "2i", 0.4122, 0.4633, 0.3419], ["P", "2i", 0.437, 0.6882, 0.1474], ["O", "2i", 0.2538, 0.1383, 0.817], ["O", "2i", 0.2724, 0.3863, 0.6215], ["O", "2i", 0.2794, 0.6236, 0.3765], ["O", "2i", 0.2753, 0.8297, 0.1656], ["O", "2i", 0.2912, 0.1928, 0.3715], ["O", "2i", 0.3506, 0.4424, 0.2144], ["O", "2i", 0.3557, 0.5699, 0.0338]], "relaxed_in": "r²SCAN", "starting_structure": "a calculated one from the Open Quantum Materials Database"}, "ground_state": {"method": "r²SCAN", "program": "dft", "energy_above_hull_meV_per_atom": 2}, "notes_on_the_results": {"notes": ["By their coarse meshes of k-points, the list's energies can be several meV off.", "Spins are opposed in all of the Ag–Ag pairs at 5.58 Å and in all at 5.84 Å. The spins form alternating (1 −1 1) layers, 4.4 Å apart.", "This is the lowest state found from 17 collinear starts. The list's distances and energies, per Ag, are from rougher runs with fewer k-points, on the structure relaxed from parallel spins. With the two compared states relaxed and with the full k-points, this state lies 57 meV per Ag below parallel spins. The list leaves out further states, from −52 up.", "Without a U, the gap in r²SCAN of a compound with moments on an open d shell can be several times too narrow."]}}